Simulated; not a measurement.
{"formula": "C15H12N2O2", "space_group": "Cc", "property": "orbital make-up of the electronic states", "method": {"name": "r²SCAN+rVV10, with Löwdin's projections of the states", "program": "our DFT code", "known_error": "In our tests on 61 crystals, our DFT code and VASP agreed within 0.05 eV on a centre and 1 point on a share nine times in ten, but another choice of orbitals often changes a share by 10 to 60% of itself, and typically moves a centre by 0.1 eV, or by 0.3 for an early metal's d and 0.7 for a metal's p."}, "notes": ["Our DFT code projects the states on free atoms' orbitals, made orthogonal by Löwdin's method, and our own script averages over energy, so counts and shares are approximate.", "A shell's centre is the mean energy of the middle 80% of its filled states, over all its element's atoms, and its marks are the means around their 10% and 90% points. Its count includes its share of the bonds, so a formally empty shell has one too.", "Energies are from the valence-band top, and states are counted down to −12 eV. A shell may have gaps between its marks, so its centre is a mean and needn't be a level. Weight in a distant band can pull a mark far out, and the centre too.", "The shares of the highest filled and the lowest empty state are means over any states that are degenerate with them. Those within 0.3 eV can differ, since a flatter band nearby can outweigh that state.", "The rest of the states lies in shells that aren't named, such as most elements' outer s, or in no orbital, as between the atoms.", "The remaining notes are on the crystal's structure and ground state.", "In a crystal of molecules, the gap in r²SCAN+rVV10 was typically 35 to 45% narrower than by G₀W₀ in our tests."], "caution": "Some of these results are doubtful; see the notes after them.", "structure": {"cell": {"a": 15.102, "b": 5.817, "c": 15.415, "beta": 117.12}, "sites": [["C", "4a", 0, 0.0482, 0], ["C", "4a", 0.0069, 0.1406, 0.9205], ["C", "4a", 0.0528, 0.1517, 0.5461], ["C", "4a", 0.0664, 0.0315, 0.8851], ["C", "4a", 0.1165, 0.1682, 0.4282], ["C", "4a", 0.1118, 0.2629, 0.5102], ["C", "4a", 0.1702, 0.4679, 0.5526], ["C", "4a", 0.2254, 0.1007, 0.2278], ["C", "4a", 0.2469, 0.2566, 0.171], ["C", "4a", 0.2647, 0.2479, 0.8266], ["C", "4a", 0.2859, 0.0909, 0.7676], ["C", "4a", 0.3326, 0.2216, 0.1587], ["C", "4a", 0.3706, 0.1264, 0.7543], ["C", "4a", 0.3803, 0.1785, 0.4922], ["C", "4a", 0.3937, 0.0326, 0.2005], ["H", "4a", -0.0024, 0.1256, 0.6318], ["H", "4a", 0.0729, 0.1068, 0.824], ["H", "4a", 0.1611, 0.2575, 0.4002], ["H", "4a", 0.1609, 0.1317, 0.2394], ["H", "4a", 0.2031, 0.4561, 0.0088], ["H", "4a", 0.3324, 0.2271, 0.4168], ["H", "4a", 0.3503, 0.3453, 0.1162], ["H", "4a", 0.3356, 0.1476, 0.5297], ["H", "4a", 0.418, 0.2735, 0.7874], ["H", "4a", 0.4233, 0.0246, 0.4956], ["H", "4a", 0.4603, 0.0087, 0.1915], ["H", "4a", 0.4673, 0.2036, 0.3863], ["O", "4a", 0.0429, 0.7684, 0.1236], ["O", "4a", 0.4453, 0.3647, 0.542], ["N", "4a", 0.1835, 0.4443, 0.134], ["N", "4a", 0.2505, 0.3722, 0.8775]], "relaxed_in": "r²SCAN+rVV10", "starting_structure": "a measured one from the Crystallography Open Database"}, "values": {"filled_shells": {"C 2p": {"electrons_per_atom": 2.7, "centre_eV": -5.18, "lower_mark_eV": -9.8, "upper_mark_eV": -1.2}, "H 1s": {"electrons_per_atom": 0.7, "centre_eV": -5.98, "lower_mark_eV": -10.0, "upper_mark_eV": -3.1}, "O 2p": {"electrons_per_atom": 4.4, "centre_eV": -5.12, "lower_mark_eV": -9.1, "upper_mark_eV": -1.6}, "N 2p": {"electrons_per_atom": 3.5, "centre_eV": -3.39, "lower_mark_eV": -7.4, "upper_mark_eV": -0.7}}, "shares_within_0.3_eV_of_the_valence_band_top_percent": {"C 2p": 66, "O 2p": 24, "N 2p": 6, "H 1s": 2, "the rest": 2}, "shares_within_0.3_eV_of_the_conduction_band_bottom_percent": {"C 2p": 78, "N 2p": 15, "O 2p": 2, "the rest": 4}, "shares_of_the_highest_filled_state_percent": {"C 2p": 67, "O 2p": 28, "N 2p": 2, "H 1s": 2, "the rest": 2}, "shares_of_the_lowest_empty_state_percent": {"C 2p": 78, "N 2p": 16, "O 2p": 2, "the rest": 4}}, "ground_state": {"method": "r²SCAN+rVV10", "program": "our DFT code", "energy_above_hull_meV_per_atom": 265, "magnetic_order": "none"}, "notes_on_the_results": {"notes": ["What a shell has below the lowest energy that is counted, as in the 2s bands of N, O and F, is left out, so its count can be short. That limit may run through a band here, so the marks and centres of H 1s may depend on it.", "The remaining notes are on the crystal's structure and ground state.", "Its volume ends 6% smaller than in the measured structure from which it began. The calculation leaves out thermal and zero-point expansion."]}, "run_times": {"this_property": ["Our DFT code, r²SCAN+rVV10 single point with density of states (62 atoms, 5×5×5 k-mesh, 11×11×11 k-mesh for the density of states): 14 min on 16 vCPUs (Intel Xeon)."]}}